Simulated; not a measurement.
{"formula": "MgRh7", "space_group": "Fm-3m", "property": "plasma frequency and Fermi velocity", "method": {"name": "r²SCAN", "program": "The DFT code and BoltzTraP2 26.3.1", "known_error": "In our tests on 28 metals, its plasma frequencies missed the measured ones by 13% in the median and were mostly too high, most of all in the magnets Fe and FeSn, at 1.7 and 2.6 times the measured."}, "notes": ["BoltzTraP2 interpolated the bands from 165 irreducible k-points. The sums over the Fermi surface are at 300 K, without spin–orbit coupling. The plasma frequency is Drude's, unscreened. All electrons are taken to have one mean free path λ, which isn't calculated. Correlations that make electrons heavier are left out."], "values": {"plasma_frequency_eV": 7.21, "rms_fermi_velocity_1e5_m_per_s": 5.61, "resistivity_times_mean_free_path_1e-16_ohm_m2": 5.67}, "structure": {"cell": {"a": 7.627}, "sites": [["Mg", "4a", 0, 0, 0], ["Rh", "4b", 0.5, 0.5, 0.5], ["Rh", "24d", 0, 0.25, 0.25]], "relaxed_in": "r²SCAN", "starting_structure": "a calculated one from the Alexandria database"}, "ground_state": {"method": "r²SCAN", "program": "dft", "energy_above_hull_meV_per_atom": 0, "magnetic_order": "none"}, "notes_on_the_results": {"notes": ["On their own k-mesh, these sums have 0.88 states per eV and atom at the Fermi level."]}, "run_times": {"this_property": ["r²SCAN single point with band energies, 3 runs (8 atoms, 432 k-points): from 8 s (bands at 35 k-points) to 16 s (bands at 165 k-points) on 4 vCPUs (AMD EPYC), summing to 33 s.", "r²SCAN single point with band energies, 2 runs (8 atoms, 432 k-points, bands at 320 k-points): 10 to 12 s each on 16 vCPUs (AMD EPYC).", "BoltzTraP2, band interpolation and Boltzmann transport, 3 runs (8 atoms, 15 bands): from 13 s (35 irreducible k-points) to 17 s (165 irreducible k-points) on 4 vCPUs (AMD EPYC), summing to 44 s.", "Together these used 11 vCPU-minutes."]}}